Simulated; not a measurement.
{"formula": "NaGaSiO4", "space_group": "P6_3", "property": "infrared spectrum", "method": {"name": "r²SCAN, from the harmonic vibrations at Γ and the Born charges", "program": "dft", "known_error": "In our tests of r²SCAN on 200 measured infrared and Raman lines of 41 crystals, half of the frequencies were within 1.6% and nine in ten within 7%, soft ones worst, but no intensity was compared with a measurement."}, "notes": ["By symmetry, the optical modes are 21E2, seen in Raman spectra alone; 20A + 20E1, seen in both Raman and infrared spectra; and 21B, seen in neither.", "Only a few kinds of bond are examined in naming a mode's motion, so it may also stretch others.", "The lines are at their harmonic, transverse frequencies. Stability away from Γ wasn't calculated. Intensities are areas, averaged over directions and for a mole of the formula as it's written. A relative one has the largest as 100, and is null where symmetry forbids the line. Brackets give the direction of the field that is absorbed. Only the main shares of the kinetic energy are given.", "The remaining notes are on the crystal's structure and ground state.", "The gap in r²SCAN is typically 20 to 30% too narrow, by our tests."], "structure": {"cell": {"a": 8.723, "c": 8.241}, "sites": [["Na", "2a", 0, 0, 0], ["Na", "2b", "1/3", "2/3", 0.0095], ["Na", "2b", "1/3", "2/3", 0.5866], ["Ga", "6c", 0.0288, 0.343, 0.3234], ["Si", "6c", 0.0257, 0.342, 0.7085], ["O", "6c", 0.0881, 0.5345, 0.7914], ["O", "6c", 0.1048, 0.2376, 0.8111], ["O", "6c", 0.1171, 0.3811, 0.5296], ["O", "6c", 0.1885, 0.7785, 0.1921]], "relaxed_in": "r²SCAN", "starting_structure": "a calculated one from the Materials Project"}, "values": {"infrared_active_lines": 40, "strongest_line_cm-1": 924, "its_intensity_km_per_mol": 1131, "total_intensity_km_per_mol": 3960, "highest_polar_longitudinal_frequency_cm-1": 1038, "lines": [{"frequency_cm-1": 57, "symmetry": "E2", "relative_intensity": null, "raman_active": true, "kinetic_energy": "O 47%, Ga 28%"}, {"frequency_cm-1": 62, "symmetry": "B", "relative_intensity": null, "raman_active": false, "kinetic_energy": "O 74%, Na 16%", "motion": "turns SiO₄ groups"}, {"frequency_cm-1": 93, "symmetry": "E1 (⊥ c)", "relative_intensity": 0, "raman_active": true, "kinetic_energy": "O 75%, Ga 18%", "motion": "turns SiO₄ groups"}, {"frequency_cm-1": 107, "symmetry": "E1 (⊥ c)", "relative_intensity": 2, "raman_active": true, "kinetic_energy": "O 49%, Ga 23%"}, {"frequency_cm-1": 111, "symmetry": "E2", "relative_intensity": null, "raman_active": true, "kinetic_energy": "Ga 46%, O 43%"}, {"frequency_cm-1": 112, "symmetry": "B", "relative_intensity": null, "raman_active": false, "kinetic_energy": "Na 61%, Ga 24%"}, {"frequency_cm-1": 113, "symmetry": "A (∥ c)", "relative_intensity": 0, "raman_active": true, "kinetic_energy": "Na 53%, Ga 28%, O 15%"}, {"frequency_cm-1": 119, "symmetry": "E2", "relative_intensity": null, "raman_active": true, "kinetic_energy": "Na 50%, Ga 30%, O 17%"}, {"frequency_cm-1": 120, "symmetry": "E1 (⊥ c)", "relative_intensity": 0, "raman_active": true, "kinetic_energy": "Na 56%, O 21%, Ga 18%"}, {"frequency_cm-1": 131, "symmetry": "B", "relative_intensity": null, "raman_active": false, "kinetic_energy": "Na 55%, Ga 28%"}, {"frequency_cm-1": 135, "symmetry": "E2", "relative_intensity": null, "raman_active": true, "kinetic_energy": "Na 60%, O 26%"}, {"frequency_cm-1": 135, "symmetry": "A (∥ c)", "relative_intensity": 4, "raman_active": true, "kinetic_energy": "Na 76%"}, {"frequency_cm-1": 139, "symmetry": "A (∥ c)", "relative_intensity": 1, "raman_active": true, "kinetic_energy": "Na 49%, Ga 30%, O 15%"}, {"frequency_cm-1": 146, "symmetry": "E1 (⊥ c)", "relative_intensity": 2, "raman_active": true, "kinetic_energy": "Na 71%, O 20%"}, {"frequency_cm-1": 155, "symmetry": "A (∥ c)", "relative_intensity": 0, "raman_active": true, "kinetic_energy": "Ga 36%, O 35%, Na 26%"}, {"frequency_cm-1": 157, "symmetry": "E2", "relative_intensity": null, "raman_active": true, "kinetic_energy": "Na 56%, O 26%"}, {"frequency_cm-1": 158, "symmetry": "B", "relative_intensity": null, "raman_active": false, "kinetic_energy": "Na 44%, Ga 36%, O 16%"}, {"frequency_cm-1": 163, "symmetry": "A (∥ c)", "relative_intensity": 0, "raman_active": true, "kinetic_energy": "Na 69%"}, {"frequency_cm-1": 168, "symmetry": "E1 (⊥ c)", "relative_intensity": 5, "raman_active": true, "kinetic_energy": "O 41%, Ga 28%, Na 25%"}, {"frequency_cm-1": 176, "symmetry": "B", "relative_intensity": null, "raman_active": false, "kinetic_energy": "Ga 40%, Na 28%, O 24%"}, {"frequency_cm-1": 178, "symmetry": "B", "relative_intensity": null, "raman_active": false, "kinetic_energy": "Na 55%, O 33%"}, {"frequency_cm-1": 183, "symmetry": "E2", "relative_intensity": null, "raman_active": true, "kinetic_energy": "O 45%, Na 33%, Ga 16%"}, {"frequency_cm-1": 192, "symmetry": "A (∥ c)", "relative_intensity": 0, "raman_active": true, "kinetic_energy": "O 70%"}, {"frequency_cm-1": 196, "symmetry": "E2", "relative_intensity": null, "raman_active": true, "kinetic_energy": "O 56%, Ga 26%"}, {"frequency_cm-1": 196, "symmetry": "E1 (⊥ c)", "relative_intensity": 2, "raman_active": true, "kinetic_energy": "Na 37%, O 34%, Ga 26%"}, {"frequency_cm-1": 200, "symmetry": "B", "relative_intensity": null, "raman_active": false, "kinetic_energy": "Ga 41%, O 32%, Na 24%"}, {"frequency_cm-1": 215, "symmetry": "B", "relative_intensity": null, "raman_active": false, "kinetic_energy": "O 57%, Ga 27%"}, {"frequency_cm-1": 215, "symmetry": "A (∥ c)", "relative_intensity": 0, "raman_active": true, "kinetic_energy": "O 77%, Ga 15%", "motion": "turns SiO₄ groups"}, {"frequency_cm-1": 230, "symmetry": "E2", "relative_intensity": null, "raman_active": true, "kinetic_energy": "O 56%, Ga 18%"}, {"frequency_cm-1": 230, "symmetry": "E1 (⊥ c)", "relative_intensity": 1, "raman_active": true, "kinetic_energy": "Na 41%, O 32%, Ga 19%"}, {"frequency_cm-1": 257, "symmetry": "B", "relative_intensity": null, "raman_active": false, "kinetic_energy": "O 65%, Si 19%"}, {"frequency_cm-1": 272, "symmetry": "E2", "relative_intensity": null, "raman_active": true, "kinetic_energy": "O 59%, Na 21%"}, {"frequency_cm-1": 274, "symmetry": "A (∥ c)", "relative_intensity": 0, "raman_active": true, "kinetic_energy": "O 78%"}, {"frequency_cm-1": 276, "symmetry": "E1 (⊥ c)", "relative_intensity": 0, "raman_active": true, "kinetic_energy": "O 75%"}, {"frequency_cm-1": 286, "symmetry": "E2", "relative_intensity": null, "raman_active": true, "kinetic_energy": "O 56%, Na 25%, Ga 15%"}, {"frequency_cm-1": 297, "symmetry": "A (∥ c)", "relative_intensity": 13, "raman_active": true, "kinetic_energy": "O 63%, Ga 34%"}, {"frequency_cm-1": 301, "symmetry": "B", "relative_intensity": null, "raman_active": false, "kinetic_energy": "O 71%, Si 16%"}, {"frequency_cm-1": 306, "symmetry": "E1 (⊥ c)", "relative_intensity": 6, "raman_active": true, "kinetic_energy": "O 48%, Na 26%, Ga 17%"}, {"frequency_cm-1": 320, "symmetry": "B", "relative_intensity": null, "raman_active": false, "kinetic_energy": "O 57%, Si 22%, Ga 20%"}, {"frequency_cm-1": 324, "symmetry": "E2", "relative_intensity": null, "raman_active": true, "kinetic_energy": "O 50%, Ga 25%, Si 16%"}, {"frequency_cm-1": 329, "symmetry": "A (∥ c)", "relative_intensity": 2, "raman_active": true, "kinetic_energy": "O 54%, Ga 22%, Si 22%"}, {"frequency_cm-1": 335, "symmetry": "E1 (⊥ c)", "relative_intensity": 22, "raman_active": true, "kinetic_energy": "O 42%, Ga 38%, Si 19%"}, {"frequency_cm-1": 393, "symmetry": "A (∥ c)", "relative_intensity": 0, "raman_active": true, "kinetic_energy": "O 70%, Si 23%", "motion": "bends SiO₄ groups"}, {"frequency_cm-1": 395, "symmetry": "E2", "relative_intensity": null, "raman_active": true, "kinetic_energy": "O 74%, Si 19%", "motion": "bends SiO₄ groups"}, {"frequency_cm-1": 405, "symmetry": "B", "relative_intensity": null, "raman_active": false, "kinetic_energy": "O 84%", "motion": "bends SiO₄ groups"}, {"frequency_cm-1": 412, "symmetry": "E1 (⊥ c)", "relative_intensity": 3, "raman_active": true, "kinetic_energy": "O 83%", "motion": "bends SiO₄ groups"}, {"frequency_cm-1": 435, "symmetry": "E1 (⊥ c)", "relative_intensity": 6, "raman_active": true, "kinetic_energy": "O 83%", "motion": "bends SiO₄ groups"}, {"frequency_cm-1": 441, "symmetry": "E2", "relative_intensity": null, "raman_active": true, "kinetic_energy": "O 85%", "motion": "bends SiO₄ groups"}, {"frequency_cm-1": 443, "symmetry": "B", "relative_intensity": null, "raman_active": false, "kinetic_energy": "O 89%", "motion": "bends SiO₄ groups"}, {"frequency_cm-1": 447, "symmetry": "A (∥ c)", "relative_intensity": 7, "raman_active": true, "kinetic_energy": "O 85%", "motion": "bends SiO₄ groups"}, {"frequency_cm-1": 464, "symmetry": "A (∥ c)", "relative_intensity": 0, "raman_active": true, "kinetic_energy": "O 96%", "motion": "turns SiO₄ groups"}, {"frequency_cm-1": 475, "symmetry": "E2", "relative_intensity": null, "raman_active": true, "kinetic_energy": "O 77%, Ga 21%"}, {"frequency_cm-1": 477, "symmetry": "E1 (⊥ c)", "relative_intensity": 1, "raman_active": true, "kinetic_energy": "O 78%, Ga 20%", "motion": "turns SiO₄ groups"}, {"frequency_cm-1": 481, "symmetry": "B", "relative_intensity": null, "raman_active": false, "kinetic_energy": "O 88%", "motion": "turns SiO₄ groups"}, {"frequency_cm-1": 551, "symmetry": "E1 (⊥ c)", "relative_intensity": 0, "raman_active": true, "kinetic_energy": "O 56%, Si 37%", "motion": "bends SiO₄ groups"}, {"frequency_cm-1": 575, "symmetry": "E2", "relative_intensity": null, "raman_active": true, "kinetic_energy": "O 51%, Si 32%, Ga 17%", "motion": "bends SiO₄ groups"}, {"frequency_cm-1": 577, "symmetry": "A (∥ c)", "relative_intensity": 0, "raman_active": true, "kinetic_energy": "O 54%, Si 30%, Ga 16%", "motion": "bends SiO₄ groups"}, {"frequency_cm-1": 581, "symmetry": "B", "relative_intensity": null, "raman_active": false, "kinetic_energy": "O 56%, Si 30%", "motion": "bends SiO₄ groups"}, {"frequency_cm-1": 614, "symmetry": "E2", "relative_intensity": null, "raman_active": true, "kinetic_energy": "O 73%, Si 24%", "motion": "bends SiO₄ groups"}, {"frequency_cm-1": 622, "symmetry": "E1 (⊥ c)", "relative_intensity": 20, "raman_active": true, "kinetic_energy": "O 71%, Si 21%", "motion": "bends SiO₄ groups"}, {"frequency_cm-1": 633, "symmetry": "E1 (⊥ c)", "relative_intensity": 16, "raman_active": true, "kinetic_energy": "O 68%, Si 23%", "motion": "bends SiO₄ groups"}, {"frequency_cm-1": 636, "symmetry": "E2", "relative_intensity": null, "raman_active": true, "kinetic_energy": "O 69%, Si 20%", "motion": "bends SiO₄ groups"}, {"frequency_cm-1": 644, "symmetry": "A (∥ c)", "relative_intensity": 5, "raman_active": true, "kinetic_energy": "O 74%", "motion": "bends SiO₄ groups"}, {"frequency_cm-1": 648, "symmetry": "B", "relative_intensity": null, "raman_active": false, "kinetic_energy": "O 74%", "motion": "bends SiO₄ groups"}, {"frequency_cm-1": 652, "symmetry": "A (∥ c)", "relative_intensity": 3, "raman_active": true, "kinetic_energy": "O 69%, Si 19%", "motion": "bends SiO₄ groups"}, {"frequency_cm-1": 673, "symmetry": "B", "relative_intensity": null, "raman_active": false, "kinetic_energy": "O 72%", "motion": "bends SiO₄ groups"}, {"frequency_cm-1": 905, "symmetry": "A (∥ c)", "relative_intensity": 33, "raman_active": true, "kinetic_energy": "O 83%, Si 17%", "motion": "stretches Si–O"}, {"frequency_cm-1": 909, "symmetry": "E2", "relative_intensity": null, "raman_active": true, "kinetic_energy": "O 84%", "motion": "stretches Si–O"}, {"frequency_cm-1": 912, "symmetry": "E1 (⊥ c)", "relative_intensity": 14, "raman_active": true, "kinetic_energy": "O 82%, Si 16%", "motion": "stretches Si–O"}, {"frequency_cm-1": 917, "symmetry": "B", "relative_intensity": null, "raman_active": false, "kinetic_energy": "O 92%", "motion": "stretches Si–O"}, {"frequency_cm-1": 924, "symmetry": "E1 (⊥ c)", "relative_intensity": 100, "raman_active": true, "kinetic_energy": "O 65%, Si 35%", "motion": "stretches Si–O antisymmetrically"}, {"frequency_cm-1": 929, "symmetry": "E2", "relative_intensity": null, "raman_active": true, "kinetic_energy": "O 67%, Si 33%", "motion": "stretches Si–O antisymmetrically"}, {"frequency_cm-1": 931, "symmetry": "A (∥ c)", "relative_intensity": 23, "raman_active": true, "kinetic_energy": "O 68%, Si 31%", "motion": "stretches Si–O antisymmetrically"}, {"frequency_cm-1": 935, "symmetry": "B", "relative_intensity": null, "raman_active": false, "kinetic_energy": "O 62%, Si 37%", "motion": "stretches Si–O antisymmetrically"}, {"frequency_cm-1": 939, "symmetry": "E2", "relative_intensity": null, "raman_active": true, "kinetic_energy": "O 73%, Si 25%", "motion": "stretches Si–O antisymmetrically"}, {"frequency_cm-1": 944, "symmetry": "A (∥ c)", "relative_intensity": 10, "raman_active": true, "kinetic_energy": "O 63%, Si 37%", "motion": "stretches Si–O antisymmetrically"}, {"frequency_cm-1": 946, "symmetry": "E1 (⊥ c)", "relative_intensity": 32, "raman_active": true, "kinetic_energy": "O 78%, Si 20%", "motion": "stretches Si–O"}, {"frequency_cm-1": 950, "symmetry": "A (∥ c)", "relative_intensity": 10, "raman_active": true, "kinetic_energy": "O 74%, Si 26%", "motion": "stretches Si–O antisymmetrically"}, {"frequency_cm-1": 954, "symmetry": "B", "relative_intensity": null, "raman_active": false, "kinetic_energy": "O 62%, Si 38%", "motion": "stretches Si–O antisymmetrically"}, {"frequency_cm-1": 1019, "symmetry": "E1 (⊥ c)", "relative_intensity": 2, "raman_active": true, "kinetic_energy": "O 66%, Si 34%", "motion": "stretches Si–O antisymmetrically"}, {"frequency_cm-1": 1022, "symmetry": "E2", "relative_intensity": null, "raman_active": true, "kinetic_energy": "O 67%, Si 33%", "motion": "stretches Si–O antisymmetrically"}, {"frequency_cm-1": 1030, "symmetry": "B", "relative_intensity": null, "raman_active": false, "kinetic_energy": "O 67%, Si 33%", "motion": "stretches Si–O antisymmetrically"}]}, "ground_state": {"method": "r²SCAN", "program": "dft", "energy_above_hull_meV_per_atom": 0, "magnetic_order": "none"}, "notes_on_the_results": {"notes": ["The Born charges, as means over directions and each element's atoms, are 1.11 for Na, 2.75 for Ga, 3.05 for Si and −1.73 for O. A line's dipole needn't follow from the mean Born charges, since their principal values run from −2.77 to −1.15 for O."]}, "run_times": {"this_property": ["r²SCAN DFPT Γ-point phonons, permittivity and Born charges with their ground state (42 atoms, 3×3×3 k-mesh, further k-points of its own for the field's response): 2.0 min on 16 vCPUs (AMD EPYC)."]}}